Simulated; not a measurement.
{"formula": "La6Rh2N", "space_group": "P2_1/c", "property": "magnetic ground state among collinear orders", "method": {"name": "r²SCAN", "program": "dft", "known_error": "On metals with no moment on V to Ni or in an f shell in our tests, it told rightly whether a magnet has a net moment or is an antiferromagnet in 4 of 7, gave moments to 7 of 18 that have no magnetic order, and made weak magnets' moments several times too large. Its competing phases and elements may have used any of our builds. Put on one zero, their energies agreed within 0.13 meV per atom in nine of ten, but about one magnetic run in fifty ended in another state."}, "notes": ["The moments are spins alone, and a site's is that within a sphere whose radius is about 0.4 of its atom's shortest bond.", "A label such as La2 counts that element's sites, in the structure's order."], "caution": "Some of these results are doubtful; see the notes after them.", "values": {"magnetic_order": "ferromagnetic", "kind_of_order_is_decided_in_this_method": false, "net_moment_μB_per_formula_unit": 0.74, "magnetisation_T": 0.034, "site_moments_μB": {"La2": 0.03}, "spin_polarisation_at_fermi_level_percent": -11, "list_of_orders": [{"order": "parallel spins", "energy_meV_per_magnetic_atom": -1.4}, {"order": "no moments", "energy_meV_per_magnetic_atom": 0}]}, "structure": {"cell": {"a": 6.777, "b": 7.302, "c": 12.038, "beta": 122.42}, "sites": [["La", "4e", 0.1065, 0.1864, 0.4376], ["La", "4e", 0.2524, 0.6593, 0.4355], ["La", "4e", 0.3562, 0.0561, 0.2366], ["Rh", "4e", 0.1961, 0.1064, 0.7418], ["N", "2a", 0, 0, 0]], "relaxed_in": "r²SCAN", "starting_structure": "a calculated one from the Alexandria database"}, "ground_state": {"method": "r²SCAN", "program": "dft", "energy_above_hull_meV_per_atom": 27}, "notes_on_the_results": {"notes": ["By their coarse meshes of k-points, the list's energies can be several meV off.", "The polarisation is averaged over about 0.1 eV, and is negative since it favours the minority spin.", "The magnetic order is undecided, since the lowest states are too close to rank with confidence. One of them has no moments, and the values are for another. The pairs that N bridges at over 140° are La–N–La at 5.02 to 5.26 Å (180°). DFT often gives a metal weak moments that the real one lacks, so this one's may not be real.", "No state is clearly lower than this one, of those found from 11 collinear starts. The list's distances and energies, per La or Rh atom, are from rougher runs with fewer k-points, on the structure relaxed from parallel spins. With the two compared states relaxed and with the full k-points, the best other state lies 1.5 meV per La or Rh atom higher. Most of the moment lies outside the spheres of the atoms that count as magnetic, so these energies aren't couplings between those atoms' spins. One rougher run, whose opposed spins are slight within the atomic spheres, ended 0.4 meV per La or Rh atom above parallel spins, and isn't counted among the other states."]}}